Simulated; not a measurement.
{"formula": "IrCu", "space_group": "P4/nmm", "property": "band gap", "method": {"name": "HSE06, without phonons or spin–orbit coupling", "program": "dft", "known_error": "In our tests HSE06 closed several narrow gaps, of up to 0.3 eV, and an optical one of 0.75 eV. A zero can also be false where the real crystal has a lower symmetry."}, "structure": {"origin_choice": 2, "cell": {"a": 2.717, "c": 7.024}, "sites": [["Ir", "2c", 0.25, 0.25, 0.129], ["Cu", "2c", 0.25, 0.25, 0.6128]], "relaxed_in": "r²SCAN", "starting_structure": "a calculated one from the Alexandria database"}, "values": {"band_gap_eV": 0.0, "band_gap_with_spin_orbit_eV": null}, "ground_state": {"method": "r²SCAN", "program": "dft", "energy_above_hull_meV_per_atom": 56, "band_gap_eV": 0.0, "band_gap_with_spin_orbit_eV": 0.0, "magnetic_order": "none"}, "notes_on_the_results": {"notes": ["HSE06 with spin–orbit coupling wasn't run, since so plain a metal would have no gap with it either."]}, "run_times": {"this_property": ["HSE06 single point with band energies (4 atoms, 288 k-points, bands at 7 k-points): 9 s on 16 vCPUs (AMD EPYC)."]}}